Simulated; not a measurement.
{"formula": "Hf2ZrPd4P4", "space_group": "Pm", "property": "band gap", "method": {"name": "HSE06, without phonons or spin–orbit coupling, but for the values that name the coupling", "program": "dft", "known_error": "In our tests HSE06 closed several narrow gaps, of up to 0.3 eV, and an optical one of 0.75 eV. A zero can also be false where the real crystal has a lower symmetry."}, "values": {"band_gap_eV": 0.0, "band_gap_with_spin_orbit_eV": 0.0}, "structure": {"cell": {"a": 6.494, "b": 3.787, "c": 7.46, "beta": 90.57}, "sites": [["Hf", "1a", 0, 0, 0], ["Hf", "1b", 0.4306, 0.5, 0.4841], ["Zr", "1a", 0.5025, 0, 0.8542], ["Pd", "1a", 0.1117, 0, 0.6059], ["Pd", "1a", 0.6121, 0, 0.2342], ["Pd", "1b", 0.3221, 0.5, 0.1126], ["Pd", "1b", 0.8197, 0.5, 0.7255], ["P", "1a", 0.2008, 0, 0.2967], ["P", "1a", 0.709, 0, 0.5457], ["P", "1b", 0.2115, 0.5, 0.7973], ["P", "1b", 0.7256, 0.5, 0.0451]], "relaxed_in": "r²SCAN", "starting_structure": "a calculated one from the Open Quantum Materials Database"}, "ground_state": {"method": "r²SCAN", "program": "dft", "energy_above_hull_meV_per_atom": 12, "band_gap_eV": 0.0, "band_gap_with_spin_orbit_eV": 0.0, "magnetic_order": "none"}, "notes_on_the_results": {"notes": ["The valence and conduction bands overlap, by at least 0.39 eV.", "When HSE06 is made self-consistent with spin–orbit coupling, any gap is still under 0.05 eV."]}, "run_times": {"this_property": ["HSE06 single point with band energies (11 atoms, 105 k-points, bands at 14 k-points): 31 s on 16 vCPUs (AMD EPYC).", "HSE06+SOC single point with band energies (11 atoms, 105 k-points, bands at 4 k-points): 4.1 min on 32 vCPUs (AMD EPYC).", "Together these used 2.3 vCPU-hours."]}}